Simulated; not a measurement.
{"step": "Al(C2H5)3Cl* + Rh(PF3)2* → Al(C2H5)2Cl* + Rh(C2H5)(PF3)2*", "face": "RhAl(110)", "about": "Part of a network of reactions for the thermal atomic layer deposition of RhAl on itself. The slab was cut from the crystal at rev-vdW-DF2's lattice (a = 2.990 Å), and is 6.4 Å thick, with its lowest 50% of atoms held and Al and Rh outermost. In rev-vdW-DF2 it had the lowest surface energy of 8 endings of 5 low-index faces that aren't polar, each in its smallest cell, at chemical potentials midway between those of the film's equilibria with its two neighbouring solids. In rev-vdW-DF2's tests of this slab with Cl, CO and an adatom, a finer k-mesh than the energies' moved an energy of adsorption by up to 0.04 eV (2.3%), a wider cell (where the site was the same) by 0.009 eV (0.5%), and more held layers by 0.06 eV (3.7%), where the percentages are of those energies' mean size.", "method": "Plane-wave PAW DFT in our DFT code. rev-vdW-DF2 made the structures and vibrations, from starts that learned potentials proposed, and r²SCAN+rVV10, optB88-vdW and RPBE are single points on those structures. optB88-vdW is close kin to rev-vdW-DF2, so their agreement shows little, and RPBE has no dispersion, so it binds large fragments too weakly. A star marks what is adsorbed. Each fragment is alone in its cell on a clean face, where a film that grows is crowded and rough. Energies are electronic, with no zero-point energy unless they say so. The slab is Al56Rh56, with its lowest 56 atoms held, in a cell of 1.77 nm² by 27.5 Å, with a dipole correction. Its k-mesh is 2×2 shifted for structures and 2×2 shifted for energies, which are extrapolated from a Gaussian smearing of 0.2 eV. Each energy had a search for lower electronic states. rev-vdW-DF2's also tested for a magnet, and the other methods have spin only where it found one. Wavenumbers are with the slab held still, so by the reduced mass the stretch of a bond to one of its atoms is too low, by up to about half where that atom is much the lighter. Reactants and products are each at their lowest found, and apart, from runs that aren't among those timed here. Atoms count as bonded within 1.22 times the sum of their covalent radii plus 0.1 Å, and hollows of different stacking aren't told apart.", "search": "The learned potential PET-MAD began 36 scans and 80 guesses with the bonds half made, and refined the lowest, which it also tried at 24 other places. Another learned potential climbed from 32 copies of the lowest tops. DFT tried 3 of the lowest paths, and a lower one may exist. Moves between sites and conformers are taken to be faster than the step. One calculator jumped between all these structures, which is the likely cause of any warning on its trajectory's energy.", "known_errors": ["Against 15 barriers of small molecules on Ru, Rh, Ir and NiAl, derived from measurements (three are those of functionals that match molecular beams, one of them RPBE), the mean absolute error was 0.41 eV (46% of the mean size) in rev-vdW-DF2, 0.50 (55%) in r²SCAN+rVV10, 0.35 (39%) in optB88-vdW and 0.16 (18%) in RPBE. On average rev-vdW-DF2 put the 7 from the gas 0.56 eV (77%) too low, the 5 splittings on the surface 0.29 eV (31%) too low and the 3 recombinations 0.28 eV (22%) too high. In rev-vdW-DF2, 29 differences between them of over 0.2 eV (0.87 on average) were 58% off, and 86% had the right sign. So rev-vdW-DF2 missed our pass mark (0.2 eV and 25%, with differences under 50% off and 85% right in sign). RPBE met it. Trends between faces are barely tested. No measured case had a halogen, a precursor or a large ligand, or was on Mo or a silicide.", "In all 26 whole reactions that were checked against tabulated enthalpies (of metal halides, carbonyls and RuO₄), all four methods put the way from the gaseous precursor to the film too far uphill, by a mean 1.6 to 1.9 eV a molecule (47% to 57% of the mean size). Their spread doesn't show this error, and how it's shared among the steps is unknown.", "A random 162 steps were searched again on PET-MAD alone, about three times as hard and from another seed. In rev-vdW-DF2 its top was over 0.1 eV lower (about 14% of a typical barrier) in 24, and that much higher in 11. Only 10 of the lower ones were converged saddles that lead to the products, and those were at most 0.5 eV lower.", "As a test of the program alone, VASP made r²SCAN+rVV10 single points on the same structures for 1099 steps of smaller fragments without spin. Its barriers differed from our DFT code's by a mean 0.004 eV (0.6% of their mean size), and by at most 0.03."], "outcome": "On the lowest proposed path DFT couldn't converge this step's saddle, so the barrier is only an estimate, which may be too high or too low. The top is no stationary point: DFT relaxed it with its reacting coordinates held where PET-MAD's path was highest, and with springs on any other bond within the adsorbate that was about to part. ", "reaction_energy_eV": {"rev-vdW-DF2": -0.41, "r²SCAN+rVV10": -0.49, "optB88-vdW": -0.27, "RPBE": -0.02, "range": "0.47 eV, 158% of their mean size (0.22 eV without RPBE)", "signs": "too near zero to tell"}, "in_rev-vdW-DF2": {"apart": {"Al(C2H5)3Cl*": "C to 1 Rh; Cl to 1 Rh", "Rh(PF3)2*": "Rh to 2 Al and 2 Rh", "Al(C2H5)2Cl*": "Al to 2 Al and 2 Rh; C to 1 Rh; Cl to 1 Al", "Rh(C2H5)(PF3)2*": "Rh to 2 Al and 2 Rh"}, "at_the_top": {"bonds_to_the_slab_Å": {"Cl23–Rh(s)": [2.68], "Rh24–Al(s)": [2.51, 2.52], "Rh24–Rh(s)": [2.91, 3.14]}, "own_bonds_Å": {"C2–C5": 1.53, "Al1–C9": 1.97, "C9–C12": 1.54, "Al1–C16": 1.97, "C16–C19": 1.53, "Al1–Cl23": 2.3, "C2–Rh24": 2.29, "Rh24–P26": 2.19, "F25–P26": 1.59, "P26–F27": 1.59, "P26–F28": 1.59, "Rh24–P30": 2.21, "F29–P30": 1.59, "P30–F31": 1.59, "P30–F32": 1.6}, "bader_charge_e": -1.13, "bader_charges_e": {"Al1": 2.2, "C2": -0.32, "C5": 0.02, "C9": -0.66, "C12": 0.04, "C16": -0.67, "C19": 0.03, "Cl23": -0.76, "Rh24": -0.7, "F25": -0.81, "P26": 2.36, "F27": -0.82, "F28": -0.79, "F29": -0.79, "P30": 2.32, "F31": -0.82, "F32": -0.81}, "work_function_eV": {"clean": 5.02, "with_it": 4.85}, "d_band_centre_of_the_bonded_atoms_when_clean_eV": -1.62, "largest_move_of_a_slab_atom_Å": 0.12, "wavenumbers_cm-1": "27i 12i 10 26 34 37 41 49 54 62 65 68 73 80 84 107 120 121 137 142 161 165 166 170 181 192 204 223 230 242 249 255 267 286 289 324 329 340 347 359 377 473 485 499 556 619 641 665 753 765 767 773 792 802 803 874 882 913 929 944 966 985 1005 1041 1150 1157 1178 1195 1219 1330 1361 1368 1370 1384 1394 1430 1438 1445 1447 1454 1457 2615 2858 2876 2902 2908 2921 2934 2954 2956 2959 2985 2987 2988 3011 3040"}}, "notes": ["Whatever has over nine atoms other than H is in a wider cell than the rest. Each energy is taken against its own cell's clean slab.", "Past the top further bonds part, to give Rh(C2H5)(PF3)2* + Al(C2H5)2* + Cl*, so the path doesn't end at the equation's products, and any backward rate follows only from detailed balance."], "run_times": ["a search for a fragment's poses with the learned potential PET-MAD (135 atoms): 1,123 s on 16 vCPUs (AMD EPYC).", "a search for a step's saddles with the learned potential PET-MAD (144 atoms): 5,102 s on 16 vCPUs (AMD EPYC).", "rev-vdW-DF2 search for a saddle and its ends in our DFT code, with the learned potential PET-MAD choosing the steps (144 atoms): 9,867 s on 16 vCPUs (Intel Xeon).", "rev-vdW-DF2 relaxation of a slab in our DFT code (112 atoms): 67 s on 16 vCPUs (AMD EPYC).", "rev-vdW-DF2 single point on a slab in our DFT code, with a search for lower electronic states, 3 runs (112 to 144 atoms): 45 to 429 s each on 16 vCPUs (AMD EPYC).", "r²SCAN+rVV10 single point on a slab in our DFT code, with a search for lower electronic states, 2 runs (112 to 144 atoms): 139 to 502 s each on 16 vCPUs (AMD EPYC, Intel Xeon).", "optB88-vdW single point on a slab in our DFT code, with a search for lower electronic states, 2 runs (112 to 144 atoms): 38 to 91 s each on 16 vCPUs (AMD EPYC).", "RPBE single point on a slab in our DFT code, with a search for lower electronic states, 2 runs (112 to 144 atoms): 48 to 52 s each on 16 vCPUs (AMD EPYC).", "searches for saddles and their ends with a learned potential, and not DFT (144 atoms): 30 s on one shared H100.", "rev-vdW-DF2 force constants of an adsorbate by finite differences in our DFT code, 6 runs (144 atoms): 1,013 to 3,692 s each on 16 vCPUs (AMD EPYC, Intel Xeon)."]}